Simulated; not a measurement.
{"formula": "SrAgIn11", "space_group": "C2/m", "property": "Bader charges", "method": {"name": "r²SCAN, with Bader's analysis of the density", "program": "our DFT code", "known_error": "In our tests on over 100 crystals, our DFT code's and VASP's mean charges of an element differed by 0.01 e in the median, and by about 0.3 e at most, in perchlorates, where our DFT code's match a calculation with all the electrons."}, "notes": ["Sites are numbered by element in the order of the structure's list, and are given only where an element's atoms differ by 0.05 e or more.", "A Bader charge is not an oxidation state: in a salt it's usually smaller, and in an alloy it also counts how the atoms share the space.", "Our own script averages the atoms' charges, and gives any maximum of the density on a bond between two like atoms of a non-metal or metalloid to those atoms.", "Electrons between the atoms, as in an electride, count as an atom's unless the density has a maximum there."], "values": {"mean_charges_e": {"Sr": 1.42, "Ag": -0.37, "In": -0.09}, "charges_of_unlike_sites_e": {"In1": -0.07, "In2": -0.15, "In3": -0.14, "In4": -0.03}, "mean_basin_volumes_Å3": {"Sr": 23.4, "Ag": 21.9, "In": 27.6}}, "structure": {"cell": {"a": 6.044, "b": 14.014, "c": 8.51, "beta": 104.51}, "sites": [["Sr", "2a", 0, 0, 0], ["Ag", "2d", 0, 0.5, 0.5], ["In", "2c", 0, 0, 0.5], ["In", "4e", 0.25, 0.25, 0], ["In", "8j", 0.1227, 0.3927, 0.2286], ["In", "8j", 0.2064, 0.1742, 0.3629]], "relaxed_in": "r²SCAN", "starting_structure": "a calculated one from the Alexandria database"}, "ground_state": {"method": "r²SCAN", "program": "our DFT code", "energy_above_hull_meV_per_atom": 63, "magnetic_order": "none"}, "run_times": {"this_property": ["Our DFT code, r²SCAN single point with Bader charges (13 atoms, 324 k-points): 44 s on 16 vCPUs (Intel Xeon)."]}}